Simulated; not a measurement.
{"formula": "YMg2CBi", "space_group": "P4/mmm", "property": "optical response and colour of a metal", "method": {"name": "r²SCAN", "program": "dft", "known_error": "In our tests on 21 metals, its reflectance near 633 nm missed the measured one by 4 percentage points in the median, but by 19 to 28 in copper, TiN and AuAl₂, and in an earlier test by 38 in VN."}, "notes": ["The spectrum is that of independent particles, without local fields or spin–orbit coupling. The free electrons' damping isn't calculated, but taken as 0.1 eV. The transitions between bands are smeared by 0.1 eV, and their lifetimes, which would smooth peaks and dips, are left out.", "A reflectance is a flat surface's at normal incidence, and the colour is that of its mirror reflection in daylight. They and ε are means over polarisations. The film is free-standing and has that mean ε, and the sunlight is AM1.5G. The sphere is far smaller than the wavelength, and a value for a range is a mean over photon energy.", "The lowest plasmon is taken as the first energy at which ε₁ rises through zero with an ε₂ under 2, or under 5 if that zero is sharp. The strongest peak of energy loss can lie far higher. Over 8 eV ε₁ often grazes zero, so the plasmon can be many eV wide, and another zero could have counted. Its energy hasn't been tested against measurement."], "structure": {"cell": {"a": 4.497, "c": 4.989}, "sites": [["Y", "1a", 0, 0, 0], ["Mg", "2e", 0, 0.5, 0.5], ["C", "1b", 0, 0, 0.5], ["Bi", "1c", 0.5, 0.5, 0]], "relaxed_in": "r²SCAN", "starting_structure": "a calculated one from the Alexandria database"}, "values": {"unscreened_plasma_energy_of_free_electrons_eV": 2.09, "least_unscreened_plasma_energy_over_polarisations_eV": 1.6, "polarisation_of_plasmon_and_onset": "across c", "lowest_plasmon_eV": 14.86, "interband_onset_eV": null, "reflectance_percent": {"450 nm": 48, "550 nm": 49, "633 nm": 47, "650 nm": 46}, "permittivity_at_633_nm": {"ε1": 15, "ε2": 19}, "interband_ε2": {"0.5 eV": 5.7, "0.75 eV": 3.8, "1 eV": 6.3, "1.25 eV": 9.0, "1.5 eV": 12, "2 eV": 19, "3 eV": 14, "5 eV": 6.8}, "colour_CIELAB": {"L*": 75, "a*": -2, "b*": 0, "C*": 2}, "sunlight_absorbed_by_an_opaque_piece_percent": 55, "daylight_through_a_10_nm_film_percent": 21, "width_of_hyperbolic_range_eV": 0.0, "absorption_of_a_small_sphere_in_water_um2_per_um3": {"400 to 700 nm": 11, "700 to 1350 nm": 2.9}, "mean_interband_ε2_from_800_to_2500_nm": 7.1}, "ground_state": {"method": "r²SCAN", "program": "dft", "energy_above_hull_meV_per_atom": 30, "magnetic_order": "none"}, "notes_on_the_results": {"notes": ["The free electrons' plasma energy is 2.09 eV (2.3 across c and 1.6 along c). The plasmon is given for light polarised across c, where the crystal conducts best. That polarisation's ε₁ first rises through zero at 0.57 eV, but with an ε₂ of 7.5 that is too damped to count as a plasmon. The lowest zero that is sharp, or has little loss, is the plasmon at 14.86 eV.", "Up to 8 eV, the mean ε₂ of the transitions between bands has a local peak of 22 at 2.3 eV. For light polarised across c, the ε₂ of the transitions between bands is already over 1 at 0.3 eV, the lowest energy that is looked at, so no onset is given. A clear window, in which it stays under 1 just above the plasmon, is looked for only where the plasmon lies under 5 eV.", "At 633 nm, by axis, ε is 12 + 14i across c and 21 + 29i along c. Depending on the polarisation, it reflects 42% across c and 55% along c, a contrast of 13 points.", "The absorption of a small sphere of it in water has no strong, clear peak between 0.5 and 5 eV, but rises to 85 μm² per μm³ by 5 eV. The sphere's plasmon needs ε₁ near −3.5 and a small ε₂.", "From 2.47 eV to 4.00 eV, ε₁ is negative for one polarisation and positive for another, and that is the widest of several such stretches. But to count as hyperbolic it has to be larger in size than ε₂ in both, and no such range is 0.05 eV wide. Within that stretch it comes nearest at 2.92 eV, where ε is 5.7 + 14i across c and −4.9 + 16i along c."]}, "run_times": {"this_property": ["r²SCAN single point with independent-particle optics (5 atoms, 588 k-points, 294-point k-mesh for the optics, 61 bands, k·p interpolation between the k-points): 38 s on 4 vCPUs (Intel Xeon)."]}}